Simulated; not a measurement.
{"formula": "Ce3AlN", "space_group": "Pm-3m", "property": "surface energy and work function", "of": {"face": "(1 1 1)", "termination": "half a plane of N, with Ce3Al at 1.42 Å beneath it as cut"}, "method": {"name": "r²SCAN on a slab", "program": "dft"}, "notes": ["The cut leaves half of one plane on each side, and a face that ends in a whole plane can have very different values.", "The cut breaks 14.4 Ce–Al (3.47 Å), 14.4 Ce–Ce (3.47 Å) and 7.2 Ce–N (2.46 Å) bonds per nm², for the two new faces together.", "The slab is bare and stoichiometric. A learned potential (PET-OMat) chose its cut and starting positions, from which r²SCAN relaxed it.", "The remaining notes are on the crystal's structure and ground state.", "r²SCAN leaves the 4f electron of trivalent Ce at the Fermi level, which can make an insulator a metal. A partly filled 4f shell has several states in r²SCAN, and a calculation can end in one that is up to 0.1 eV per atom above the lowest.", "r²SCAN can give a metal moments that are too large, or that the real one lacks, and can choose the wrong order."], "caution": "Some of these results are doubtful; see the notes after them.", "structure": {"cell": {"a": 4.912}, "sites": [["Ce", "3c", 0, 0.5, 0.5], ["Al", "1a", 0, 0, 0], ["N", "1b", 0.5, 0.5, 0.5]], "relaxed_in": "r²SCAN", "starting_structure": "a calculated one from the Materials Project", "slab": {"atoms": 40, "thickness_A": 11.3, "surface_cell": {"a": 6.95, "b": 12.03, "gamma": 90.0}}}, "values": {"surface_energy_J_per_m2": null, "work_function_eV": null}, "ground_state": {"method": "r²SCAN", "program": "dft", "energy_above_hull_meV_per_atom": 0, "magnetic_order": "ferromagnetic", "kind_of_order_is_decided_in_this_method": false}, "notes_on_the_results": {"notes": ["Those differ slightly, which adds to the error of any difference between the runs, and can by itself fail a check.", "The slab, or the cell that it's set against, may not have kept the crystal's state of spins and orbitals. So its figures are unreliable, and none is given as a value.", "The remaining notes are on the crystal's structure and ground state.", "The magnetic order is undecided, since the lowest states are too close to rank with confidence."], "on_the_method": {"known_error": "None applies, since it gives no value."}}, "run_times": {"this_property": ["The learned potential PET-OMat, first guess at the structure, which DFT may not use (5 atoms): 12 s on 4 vCPUs (Intel Xeon).", "The learned potential PET-OMat, screening and relaxations of candidate slabs, 3 runs (at most 96 atoms): from 44 s (1 face) to 1.7 min (7 faces) on 16 vCPUs (AMD EPYC), summing to 3.1 min.", "r²SCAN relaxation in a fixed cell, 4 runs (spin-polarised, cell with vacuum): from 2.3 min (15 atoms, 64 k-points, 4 steps) to 41 min (15 atoms, 48 k-points, 5 steps) on 16 vCPUs (AMD EPYC), summing to 92 min.", "r²SCAN relaxation in a fixed cell (40 atoms, 18 k-points, spin-polarised, cell with vacuum, 7 steps): 3.9 h on 32 vCPUs (AMD EPYC).", "r²SCAN single point, 3 runs (spin-polarised, cell with vacuum): from 3.2 min (15 atoms, 121 k-points) to 20 min (15 atoms, 88 k-points) on 16 vCPUs (AMD EPYC), summing to 40 min.", "r²SCAN single point, 2 runs (spin-polarised, cell with vacuum): 61 min (30 atoms, 48 k-points) and 1.9 h (40 atoms, 40 k-points) on 32 vCPUs (Intel Xeon).", "r²SCAN single point, 3 runs (5 atoms, spin-polarised): from 37 s (1,694 k-points) to 2.0 min (1,472 k-points) on 4 vCPUs (AMD EPYC), summing to 4.2 min.", "r²SCAN single point, 2 runs (10 atoms, spin-polarised): 58 s (912 k-points) and 1.7 min (920 k-points) on 16 vCPUs (AMD EPYC).", "r²SCAN relaxation in a fixed cell, with its SCF unconverged, 2 runs (spin-polarised, cell with vacuum): 11 min (15 atoms, 48 k-points) and 17 min (40 atoms, 18 k-points) on 16 vCPUs (AMD EPYC).", "r²SCAN single point, with its SCF unconverged, 2 runs (spin-polarised, cell with vacuum): 11 min (30 atoms, 48 k-points) and 40 min (40 atoms, 40 k-points) on 16 vCPUs (AMD EPYC).", "r²SCAN single point, stopped by an error (20 atoms, 64 k-points, spin-polarised, cell with vacuum): 16 min on 16 vCPUs (AMD EPYC).", "Together these used 279 vCPU-hours.", "These runs were for 5 cuts of its faces together."]}}